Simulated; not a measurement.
{"material": "amorphous Sn₄₄Si₂₉Zn₁₅In₁₂ oxide", "family": "amorphous oxide semiconductors", "design": {"base": "Sn", "second": "Zn", "second_percent": 15, "third": "In", "third_percent": 12, "fourth": "Si", "fourth_percent": 29}, "nominal_atomic_percent": {"In": 4.3, "O": 64.16, "Si": 10.39, "Sn": 15.77, "Zn": 5.38}, "method": "One cell of this glass, which learned potentials quenched from the melt and DFT then relaxed. One cell's values scatter about the glass's. Springs kept the hot anions from pairing. So fast a quench leaves more disorder than a real glass has, and the composition may really crystallise or unmix. VASP then calculated the cells in r²SCAN+rVV10 at one k-point, without spin. A learned potential proposes how the ions follow a strain or a field, and directions in which it slides are pinned. That can leave one cell's modulus a fifth too high. The moduli are Voigt's averages, an upper bound. Neighbours are counted within 1.32 times the cation's usual distance to its three nearest anions, and their means are over the cations. The mean bond length averages each kind of bond's median. The formation energy is from the elements' crystals and molecules, with no correction. The electrons' responses are plain r²SCAN's. The spectrum is of independent electrons on a finer mesh, with the empty bands raised by HSE06's shift. Tauc's line is fitted where α is 30,000 to 200,000 per cm, and no gap is given where it ends well below the cells' lowest transitions. The index is at 633 nm, from ε∞ in a finite field, with that spectrum's dispersion.", "check_against_measurements": {"summary": "Against measurements on dense films and bulk glasses of oxides and oxynitrides, this method's mean error, and its root-mean-square error in a change, were: density 1% low and 5% (45 cases); Young's modulus 18% low and 21% (29 cases); index 1% high and 3% (34 cases); dielectric constant κ 3% low and 37% (76 cases); Tauc gap 13% low and 23% (31 cases, and 1 with no value). Over amorphous materials of all sorts, they were 1% high and 2% for 50 bond lengths, and 1% high and 13% for 53 coordination numbers. No formation energy or thermal conductivity was compared.", "properties": {"density": {"bar": "met", "least_change_taken_as_resolved": "12%"}, "Young's modulus": {"bar": "missed, with an error in a change of 21% (23% among films), against a bar of 11% and 64% for predicting no change", "least_change_taken_as_resolved": "26%"}, "refractive index": {"bar": "missed, with an error in a change of 4.1% among films, against a bar of 3.5% and 19% for predicting no change", "least_change_taken_as_resolved": "7%"}, "dielectric constant κ": {"bar": "missed, with an error in a change of 37% (45% among films), against a bar of 15% and 90% for predicting no change", "least_change_taken_as_resolved": "57%"}, "mean bond length": {"bar": "missed, with an error in a change of 2.7% among films, against a bar of 2% and 22% for predicting no change", "least_change_taken_as_resolved": "4%"}, "mean coordination number": {"bar": "missed, with an error in a change of 13% (15% among films), against a bar of 10% and 69% for predicting no change", "least_change_taken_as_resolved": "17%"}}}, "atoms_in_the_cell": {"In": 6, "O": 66, "Si": 10, "Sn": 16, "Zn": 5}, "density_g_per_cm3": 5.215, "youngs_modulus_gpa": 83.527, "mean_coordination": 5.081, "mean_bond_length_angstrom": 1.976, "formation_energy_ev_per_atom": -2.044, "bulk_modulus_gpa": 66.578, "shear_modulus_gpa": 32.352, "failures": [], "structure_from_the_learned_potential": {"cubic_cell_side_angstrom": 11.099, "positions_angstrom": {"In": [[6.036, 1.826, 4.99], [3.743, 4.549, 5.886], [8.408, 9.156, 0.258], [5.318, 3.189, 0.853], [1.687, 6.618, 3.743], [10.098, 6.116, 6.578]], "O": [[9.918, 1.63, 3.335], [1.458, 2.241, 3.445], [4.214, 7.296, 10.213], [2.977, 2.565, 0.061], [8.306, 6.375, 5.435], [7.164, 6.449, 2.769], [0.235, 5.754, 5.055], [5.646, 1.666, 7.127], [3.868, 10.114, 0.57], [3.401, 3.313, 7.498], [9.201, 3.747, 9.936], [4.869, 9.629, 7.878], [3.929, 6.175, 7.376], [3.209, 0.7, 2.72], [10.014, 9.066, 9.911], [8.22, 0.143, 0.357], [4.059, 2.437, 4.689], [6.308, 3.281, 2.896], [8.475, 2.887, 1.092], [0.901, 2.244, 8.684], [8.109, 9.647, 2.695], [10.468, 9.094, 1.202], [5.033, 9.951, 2.897], [0.935, 0.394, 0.609], [6.77, 7.993, 0.877], [6.681, 9.218, 9.775], [10.934, 10.304, 3.447], [9.983, 7.685, 3.372], [4.578, 4.315, 9.97], [3.627, 3.402, 2.371], [1.928, 3.762, 5.399], [3.466, 6.259, 4.643], [7.52, 9.85, 7.442], [2.449, 0.586, 6.389], [1.197, 4.863, 2.77], [9.086, 7.175, 8.187], [6.332, 2.366, 10.216], [7.681, 3.155, 5.174], [0.489, 7.439, 8.433], [1.773, 8.009, 11.055], [1.384, 8.339, 2.806], [1.566, 10.508, 9.35], [6.122, 8.37, 4.726], [10.179, 9.421, 7.334], [2.926, 5.879, 1.029], [5.738, 5.282, 1.227], [0.229, 4.883, 8.023], [5.437, 1.003, 1.435], [3.819, 1.129, 8.995], [8.581, 5.939, 0.766], [6.098, 4.448, 7.787], [0.373, 3.347, 0.608], [8.729, 9.208, 5.192], [9.105, 0.4, 5.98], [3.763, 8.933, 5.24], [10.874, 2.759, 6.216], [10.64, 5.873, 10.406], [9.707, 4.272, 3.055], [7.421, 0.971, 3.619], [6.149, 7.489, 7.649], [6.862, 6.145, 10.18], [5.298, 10.962, 5.332], [2.119, 5.772, 9.698], [8.861, 4.564, 7.432], [9.111, 1.433, 8.696], [5.659, 5.384, 5.209]], "Si": [[3.114, 2.198, 3.384], [4.304, 10.997, 1.82], [0.603, 5.947, 9.197], [10.199, 8.314, 8.499], [6.98, 6.335, 0.932], [8.866, 10.039, 6.602], [5.026, 9.612, 4.475], [2.768, 6.801, 10.809], [10.951, 8.804, 2.75], [6.352, 9.055, 8.217]], "Sn": [[9.86, 4.45, 0.767], [8.043, 7.8, 3.891], [0.725, 9.631, 10.893], [4.208, 0.207, 7.16], [10.118, 3.076, 8.147], [4.73, 7.305, 5.939], [9.131, 10.978, 4.035], [1.73, 2.361, 6.829], [5.243, 5.972, 8.996], [8.245, 1.86, 10.415], [5.006, 2.829, 8.689], [2.045, 1.189, 10.076], [2.132, 4.072, 1.144], [7.306, 4.803, 6.212], [0.245, 3.816, 4.266], [8.268, 2.854, 3.142]], "Zn": [[0.448, 0.914, 2.384], [8.604, 5.686, 9.486], [5.171, 8.872, 10.996], [5.791, 5.151, 3.227], [7.038, 0.052, 1.912]]}}, "structure_relaxed_by_dft": {"cubic_cell_side_angstrom": 11.063, "positions_angstrom": {"In": [[6.033, 1.807, 4.997], [3.745, 4.519, 5.869], [8.389, 9.121, 0.283], [5.303, 3.173, 0.855], [1.71, 6.604, 3.704], [10.084, 6.12, 6.553]], "O": [[9.873, 1.631, 3.301], [1.44, 2.245, 3.437], [4.206, 7.277, 10.179], [2.977, 2.544, 0.069], [8.291, 6.361, 5.416], [7.131, 6.421, 2.768], [0.261, 5.753, 5.04], [5.642, 1.63, 7.115], [3.788, 10.088, 0.546], [3.389, 3.282, 7.481], [9.185, 3.734, 9.904], [4.843, 9.542, 7.797], [3.897, 6.156, 7.362], [3.188, 0.702, 2.73], [9.987, 9.051, 9.885], [8.218, 0.148, 0.366], [4.056, 2.435, 4.698], [6.269, 3.271, 2.897], [8.43, 2.902, 1.085], [0.896, 2.23, 8.661], [8.081, 9.6, 2.669], [10.443, 9.063, 1.213], [4.991, 9.898, 2.856], [0.935, 0.391, 0.609], [6.726, 7.976, 0.878], [6.645, 9.207, 9.745], [10.907, 10.285, 3.458], [9.981, 7.657, 3.387], [4.559, 4.284, 9.949], [3.609, 3.404, 2.383], [1.926, 3.755, 5.377], [3.487, 6.224, 4.597], [7.495, 9.822, 7.416], [2.426, 0.567, 6.361], [1.163, 4.865, 2.732], [9.074, 7.177, 8.151], [6.315, 2.329, 10.179], [7.674, 3.147, 5.16], [0.515, 7.425, 8.409], [1.757, 7.964, 11.026], [1.42, 8.347, 2.801], [1.549, 10.457, 9.302], [6.089, 8.334, 4.703], [10.167, 9.43, 7.308], [2.937, 5.869, 1.059], [5.714, 5.258, 1.212], [0.236, 4.868, 7.999], [5.392, 0.992, 1.404], [3.815, 1.086, 8.972], [8.564, 5.95, 0.777], [6.079, 4.413, 7.766], [0.37, 3.331, 0.598], [8.701, 9.193, 5.178], [9.046, 0.437, 5.952], [3.716, 8.889, 5.207], [10.821, 2.747, 6.182], [10.621, 5.868, 10.386], [9.663, 4.275, 3.053], [7.38, 0.959, 3.598], [6.155, 7.438, 7.62], [6.852, 6.12, 10.146], [5.253, 10.92, 5.288], [2.13, 5.724, 9.692], [8.842, 4.564, 7.414], [9.079, 1.417, 8.657], [5.648, 5.371, 5.212]], "Si": [[3.099, 2.2, 3.396], [4.252, 10.958, 1.801], [0.621, 5.929, 9.172], [10.193, 8.313, 8.466], [6.953, 6.319, 0.937], [8.842, 10.037, 6.585], [4.983, 9.564, 4.437], [2.772, 6.773, 10.791], [10.94, 8.785, 2.76], [6.337, 9.008, 8.184]], "Sn": [[9.834, 4.454, 0.767], [8.028, 7.769, 3.879], [0.733, 9.593, 10.866], [4.186, 0.182, 7.126], [10.086, 3.064, 8.112], [4.709, 7.283, 5.929], [9.09, 10.947, 4.012], [1.714, 2.347, 6.795], [5.229, 5.936, 8.973], [8.229, 1.856, 10.383], [4.991, 2.795, 8.67], [2.041, 1.173, 10.041], [2.129, 4.06, 1.134], [7.293, 4.791, 6.196], [0.239, 3.823, 4.251], [8.226, 2.857, 3.125]], "Zn": [[0.446, 0.911, 2.381], [8.588, 5.68, 9.435], [5.137, 8.857, 10.965], [5.712, 5.149, 3.216], [6.99, 0.045, 1.897]]}}, "run_times": ["melt and quench on the learned potential PET-MAD-S 1.6 (with VASP's single points, to correct its pressure), 6 runs (98 to 103 atoms): 2,717 to 6,078 s each on 16 vCPUs (AMD EPYC).", "r²SCAN+rVV10 relaxation in VASP, 6 runs (98 to 103 atoms): 654 to 3,207 s each on 16 vCPUs (AMD EPYC).", "r²SCAN response to a field in VASP, 4 runs (98 to 103 atoms): 960 to 3,136 s each on 16 vCPUs (AMD EPYC, Intel Xeon).", "r²SCAN+rVV10 force constants in VASP, 4 runs (98 to 103 atoms): 1,106 to 1,874 s each on 16 vCPUs (AMD EPYC).", "r²SCAN+rVV10 elastic constants in VASP, 6 runs (98 to 103 atoms): 2,050 to 3,015 s each on 16 vCPUs (AMD EPYC, Intel Xeon).", "HSE06 levels in VASP, 4 runs (98 to 103 atoms): 183 to 313 s each on 16 vCPUs (AMD EPYC, Intel Xeon).", "r²SCAN optical spectrum in VASP, 4 runs (98 to 103 atoms): 1,285 to 2,191 s each on 16 vCPUs (AMD EPYC, Intel Xeon)."]}